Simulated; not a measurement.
{"formula": "BaLaGaS4", "space_group": "P2_1/m", "property": "spin–orbit splittings at the band edges", "method": {"name": "r²SCAN with spin–orbit coupling", "program": "dft", "known_error": "In our tests on 11 semiconductors with no atom heavier than tellurium, r²SCAN's split-off energies were typically 5% under the measured ones (in Carrier and Wei, arXiv:cond-mat/0403409), while its gaps are usually too narrow, and its spin splittings have had only one test against measurement (Sakano et al., arXiv:1205.3005)."}, "notes": ["The bands, and so the gap, were made self-consistent with spin–orbit coupling, with no atom moved.", "The crystal has an inversion, which with time reversal keeps every level twofold, so no band's spins are split.", "Coordinates of k are in the reciprocal axes of the conventional cell.", "The remaining notes are on the crystal's structure and ground state.", "The gap in r²SCAN+rVV10 is typically 20 to 30% too narrow, by our tests."], "structure": {"cell": {"a": 6.636, "b": 6.661, "c": 8.529, "beta": 108.08}, "sites": [["Ba", "2e", 0.2369, 0.25, 0.4342], ["La", "2e", 0.2712, 0.25, 0.9452], ["Ga", "2e", 0.723, 0.25, 0.8125], ["S", "2e", 0.9171, 0.25, 0.6379], ["S", "2e", 0.9212, 0.25, 0.0805], ["S", "4f", 0.4923, 0.5087, 0.7655]], "relaxed_in": "r²SCAN+rVV10", "starting_structure": "a calculated one from the Alexandria database"}, "values": {"r²SCAN_gap_without_the_coupling_eV": 2.02, "r²SCAN_gap_with_the_coupling_eV": 2.02, "valence_top_at": "Γ", "conduction_bottom_at": "zone-boundary point k = (0.5, 0, 0)", "valence_spin_splitting_meV": 0, "valence_spin_splitting_coefficient_α_eV_Å": 0, "conduction_spin_splitting_meV": 0, "conduction_spin_splitting_coefficient_α_eV_Å": 0}, "ground_state": {"method": "r²SCAN+rVV10", "program": "dft", "energy_above_hull_meV_per_atom": 4, "magnetic_order": "none"}, "notes_on_the_results": {"notes": ["Without the coupling, neither edge is a threefold level that lies clear of the other bands, so no split-off energy is given."]}, "run_times": {"this_property": ["r²SCAN single point (14 atoms, 24 k-points): 10 s on 4 vCPUs (AMD EPYC).", "r²SCAN single point (14 atoms, 120 k-points): 11 s on 16 vCPUs (AMD EPYC).", "r²SCAN single point with band energies (14 atoms, 24 k-points, bands at 76 k-points): 10 s on 16 vCPUs (AMD EPYC).", "r²SCAN single point with band energies, 2 runs (14 atoms, 24 k-points): 12 s (bands at 20 k-points) and 13 s (bands at 21 k-points) on 4 vCPUs (AMD EPYC).", "r²SCAN+SOC single point with band energies (14 atoms, 24 k-points, with a search for the band edges over many further k-points): 21 s on 16 vCPUs (AMD EPYC).", "Together these used 14 vCPU-minutes."]}}